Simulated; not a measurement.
{"formula": "Cs2Pu3O6", "space_group": "C2/m", "property": "relaxed structure and formation energy", "method": {"name": "r²SCAN+U (U = 1 eV on Pu)", "program": "dft", "known_error": "On 18 oxides and halides of Np and Pu in our tests, each left out of the fit of its elements' energies, it missed measured formation enthalpies by 0.04 eV per atom on average, but, partly against estimated enthalpies, it put some halides 0.05 to 0.27 too low."}, "notes": ["A learned potential took the relaxation's first steps, and DFT finished it. No distortion of lower symmetry was looked for, except any that an order of spins or orbitals brings, so the crystal may be unstable against one.", "The values with spin–orbit coupling rest on a further run, with no atom moved and the spins started along c. All the others leave it out.", "The hull is built from a list of measured and predicted phases of these elements, in the same method. Most of those were relaxed by a learned potential and then loosely by DFT, which in a few left the potential's cell as it was.", "The energies of the metals with a U, and of O₂, F₂ and Cl₂, each have a shift that is fitted to measured formation enthalpies.", "The density takes Pu's mass number as 244.", "A label such as Pu1 counts that element's sites, in the structure's order.", "The formation energy is relative to bcc Cs, Pu's fitted energy and O₂'s fitted energy.", "Our list of phases has no other structure of this formula, so none was compared.", "The moments on plutonium are the spins alone, without the orbital moment, which opposes the spin and is usually as large or larger. The real moments on plutonium, and their order, may be quite different, or they may vanish.", "Plutonium has no stable isotope, so this crystal is radioactive.", "Its two gaps alone don't show whether spin–orbit coupling has inverted the bands.", "The formation energy isn't corrected for spin–orbit coupling.", "In our tests on NpO₂ and PuO₂, the gap in r²SCAN+U was 0.9 to 1.4 eV too narrow (against the measured gaps in McCleskey et al., J. Appl. Phys. 113, 013515, 2013).", "r²SCAN+U can choose the wrong magnetic order, or give one to a crystal that really has none."], "caution": "Some of these results are doubtful; see the notes after them.", "values": {"formation_energy_eV_per_atom": -2.939, "energy_above_hull_meV_per_atom": 17, "band_gap_eV": 0.4, "gap_is_direct": true, "least_direct_gap_eV": 0.4, "density_g_per_cm3": 7.74, "volume_Å3_per_atom": 21.33, "magnetic_order": "ferromagnetic", "kind_of_order_is_decided_in_this_method": false, "net_moment_μB_per_formula_unit": 14.0, "band_gap_with_spin_orbit_eV": 0.34, "dimensions_of_bonding": 3, "is_polar": false, "nearest_neighbours_Å": {"Pu–O": 2.24, "Cs–O": 3.13}, "neighbours": {"Cs": "6 O (2 at 3.13, 2 at 3.14 and 2 at 3.19 Å)", "Pu1": "6 O (2 at 2.24 and 4 at 2.31 Å) [PuO₆ octahedron, angles 79 to 101°]", "Pu2": "6 O (2 at 2.33, 2 at 2.39 and 2 at 2.40 Å) [PuO₆ octahedron, angles 77 to 103°]", "O1": "3 Pu (1 at 2.24 and 2 at 2.40 Å) and 2 Cs at 3.13 Å", "O2": "3 Pu (1 at 2.31, 1 at 2.33 and 1 at 2.39 Å) and 2 Cs at 3.14 and 3.19 Å"}, "shortest_distances_of_other_pairs_Å": {"Pu–Pu": 3.57, "Cs–Cs": 3.59}, "lowest_mixture_of_other_formulas": [{"formula": "PuO2", "space_group": "Fm-3m", "share_of_atoms": 0.818, "formation_energy_eV_per_atom": -3.613, "structure_is_from": "the Materials Project"}, {"formula": "Cs", "share_of_atoms": 0.182}], "energy_above_that_mixture_meV_per_atom": 17}, "structure": {"cell": {"a": 6.255, "b": 10.772, "c": 7.267, "beta": 106.61}, "sites": [["Cs", "4g", 0, 0.168, 0], ["Pu", "2c", 0, 0, 0.5], ["Pu", "4h", 0, 0.3342, 0.5], ["O", "4i", 0.2596, 0, 0.3431], ["O", "8j", 0.2104, 0.1658, 0.6554]], "relaxed_in": "r²SCAN+U (U = 1 eV on Pu)", "before_relaxation": {"source": "a calculated one from the Alexandria database", "space_group": "C2/m", "cell": {"a": 6.181, "b": 10.701, "c": 7.316, "beta": 106.2}, "sites": [["Cs", "4g", 0, 0.1669, 0], ["Pu", "2c", 0, 0, 0.5], ["Pu", "4h", 0, 0.3344, 0.5], ["O", "4i", 0.2775, 0, 0.3461], ["O", "8j", 0.215, 0.1692, 0.6538]]}}, "notes_on_the_results": {"notes": ["Through its 6 O, each Pu shares edges with 6 Pu. That count leaves out Cs.", "The relaxed crystal is itself among the listed phases, one from Alexandria.", "The magnetic order is undecided, since the lowest states are too close to rank with confidence.", "An order of the f orbitals strains the crystal by up to 0.3% and shifts atoms by up to 0.01 Å, which is averaged out in the structure that is given.", "Occupations of the f shells' natural orbitals, out of 1 for each spin, with U = 1 eV on Pu: Pu1, majority 0.99 × 4, 0.28, 0.19, 0.15 and minority 0.12, 0.08 × 2, 0.04, 0.03 × 2, 0.00; Pu2, majority 0.99 × 2, 0.98 × 2, 0.94, 0.11, 0.07 and minority 0.07, 0.04 × 2, 0.02 × 3, 0.00. These 5f orbitals are found without spin–orbit coupling, which would mix them, so the real states are combinations of them.", "The electrons with a U may settle in several states, and this is the lowest that a search found in this cell. The orbitals with a U have less symmetry than the starting structure, and the atoms were free to follow.", "The band gap is direct, at the zone-boundary point k = (0, 1, 0). Both edges of the gap belong to the majority spin. The conduction bands are as low at the zone-boundary point k = (0, 1, 0.5), to within 0.01 eV. Here k is in the reciprocal axes of the conventional cell."]}, "run_times": {"relaxation_and_ground_state": ["The learned potential PET-OMat, first guess at the structure, which DFT may not use (11 atoms): 14 s on 4 vCPUs (AMD EPYC).", "r²SCAN+U single point, 6 runs (11 atoms, spin-polarised): from 47 s (3×3×3 k-mesh, light settings) to 9.7 min (48 k-points) on 4 vCPUs (Intel Xeon), summing to 25 min.", "r²SCAN+U single point, 24 runs (spin-polarised): from 53 s (11 atoms, 100 k-points, light settings) to 17 min (22 atoms, 60 k-points, light settings) on 16 vCPUs, summing to 1.9 h.", "r²SCAN+U search for the lowest filling of the orbitals, 3 runs (11 atoms, spin-polarised, light settings): from 2.4 min to 4.2 min (both of those: 18 k-points) on 4 vCPUs (Intel Xeon), summing to 9.6 min.", "r²SCAN+U relaxation, 7 runs (spin-polarised): from 4.5 min (11 atoms, 180 k-points, 2 steps) to 49 min (22 atoms, 48 k-points, 9 steps) on 16 vCPUs, summing to 2.1 h.", "r²SCAN+U relaxation (22 atoms, 48 k-points, spin-polarised, 8 steps): 26 min on 32 vCPUs (Intel Xeon).", "r²SCAN+U relaxation, with its SCF unconverged (22 atoms, 48 k-points, spin-polarised): 4.4 min on 16 vCPUs (Intel Xeon).", "r²SCAN+U single point with band energies, 4 runs (11 atoms, spin-polarised): from 18 s (48 k-points, bands at 16 k-points) to 2.7 min (6×6×6 k-mesh, bands at 15 k-points) on 16 vCPUs, summing to 7.6 min.", "r²SCAN+U+SOC single point with band energies, 2 runs (11 atoms, 48 k-points): 4.1 min (bands at 16 k-points) and 18 min (with a search for the band edges over many further k-points) on 16 vCPUs.", "Together these used 90 vCPU-hours."]}}